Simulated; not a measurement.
{"formula": "Pd8Ga", "space_group": "I4/mmm", "property": "electric field gradients and quadrupole couplings", "method": {"name": "r²SCAN", "program": "our DFT code", "known_error": "In our tests on 74 crystals, 83 quadrupole couplings of various elements lay typically 10% from the measured ones, and within 25% four times in five, though small ones can be far off."}, "notes": ["The gradients are for atoms at rest. Vzz is the tensor's principal value of largest size. A coupling is the size of eQVzz/h, for the isotope's tabulated quadrupole moment Q (Stone, IAEA, INDC(NDS)-0833, 2021). A site's number counts its element's sites in the structure's order."], "caution": "Some of these results are doubtful; see the notes after them.", "structure": {"cell": {"a": 9.546, "c": 2.942}, "sites": [["Pd", "8h", 0.3423, 0.3423, 0], ["Pd", "8i", 0.3343, 0, 0], ["Ga", "2a", 0, 0, 0]], "relaxed_in": "r²SCAN", "starting_structure": "a calculated one from the Alexandria database"}, "values": {"sites": {"Pd1": {"Vzz_1e21_V_per_m2": -1.98, "asymmetry": 0.28, "isotope": "105Pd", "quadrupole_coupling_size_MHz": 31.5, "highest_NQR_line_MHz": 9.31}, "Pd2": {"Vzz_1e21_V_per_m2": null}, "Ga": {"Vzz_1e21_V_per_m2": 1.49, "asymmetry": 0.0, "Vzz_axis": "along c", "isotope": "69Ga", "quadrupole_coupling_size_MHz": 6.15, "highest_NQR_line_MHz": 3.07}}}, "ground_state": {"method": "r²SCAN", "program": "our DFT code", "energy_above_hull_meV_per_atom": 45, "magnetic_order": "none"}, "notes_on_the_results": {"notes": ["In 10²¹ V/m², Vzz comes out as −0.09 (asymmetry 0.62) at Pd2. That isn't given as a value, since it changes much with the k-points.", "By Löwdin's projections, Ga's p orbital along the axis of Vzz holds 0.66 electrons, and the two across it 0.74 each on average. These counts move charge from anions to cations, so they compare only between sites with like neighbours, and to about 0.03 electron. In our tests an imbalance of under 0.2 electron followed the gradient poorly.", "The gradient at Pd1 is what is left of large parts that cancel. In our repeats of gradients over 0.3 × 10²¹ V/m² that passed our other checks, our DFT code's and VASP's sizes differed by over a quarter at 3 of 36 sites of Pd and 12 of 55 of Pt.", "At Pd1, a coarser mesh of k-points may change the gradient by up to a quarter, or by 0.04 × 10²¹ V/m² where it is small.", "The remaining notes are on the crystal's structure and ground state.", "Started from a learned potential's guess instead, DFT relaxes the crystal into another form, with space group I4/mmm and 14.77 Å³ per atom, which is 33 meV per atom lower.", "Another structure of this formula, one from OQMD in space group I4/mmm too, with much the same sites, lies 33 meV per atom below the crystal."]}, "run_times": {"this_property": ["Our DFT code, r²SCAN single point with electric field gradients (9 atoms, 3,000 k-points): 11 s on 16 vCPUs (AMD EPYC).", "Our DFT code, r²SCAN single point with electric field gradients (9 atoms, 1,536 k-points): 44 s on 4 vCPUs (Intel Xeon).", "Our DFT code, r²SCAN single point (9 atoms, 648 k-points): 35 s on 4 vCPUs (Intel Xeon).", "Together these used 8.2 vCPU-minutes."]}}